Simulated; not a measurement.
{"title": "A matched pair for the selective deposition of Mo: Mo(CO)₆, with no inhibitor, on Mo(110) and on fluorinated HfO₂", "precursor": "Mo(CO)₆ [hexacarbonylmolybdenum]", "co-reactant": "H₂ [hydrogen]", "series": ["Selective deposition: each precursor, with no inhibitor, on two surfaces. The first is bare Mo(110), and the second is amorphous HfO₂ with 6.7 F per nm²", "Selective deposition: Mo(CO)₆ [hexacarbonylmolybdenum], with no inhibitor, on two surfaces. The first is bare Mo(110), and the second is each member in turn"], "method": "Plane-wave PAW DFT, on periodic slabs. Learned potentials quenched any glass and proposed the poses and paths, and r²SCAN+rVV10 refined the lowest, so it gives the structures, bond lengths and charges. The other functionals' energies are single points on those structures, with hybrids only where the slab has a gap. A lower pose or path may exist, and only a few sorts of first reaction were searched.", "known_errors": "Such calculations failed our test of whether they predict a measured selectivity. A kinetic rule, which we fixed beforehand, turned their energies into a call of growth on one surface, on the other, or with no selectivity. It was right for 22 of 50 published cases (44%), where always saying “no selectivity” is right for 25. Of the 25 selective cases it got 6 and had 3 backwards, and it called 9 of the other 25 selective. Where all the functionals agreed it was right for 19 of 38. On 24 further cases it got 11, as does that same guess. This tests the slabs, the energies and that rule together, and says nothing of any one energy's accuracy. The simpler comparisons of rates that are given here weren't tested themselves, and neither they nor the methods' agreement should be read as a forecast of whether or where a film grows. Each surface is one small, ideal patch, which is taken to stay as it is. A rate is that of the most reactive site that was found, however scarce, so a face with few such sites can seem as reactive as one with many. Steps, grain boundaries, dirt, later reactions, the precursor's decomposition in the gas and the growth of nuclei are left out, so a ratio of first steps' rates isn't a film's selectivity. This method's transition states missed our check against measurements: r²SCAN+rVV10 put 18 of 19, mostly of small molecules on silicon and metals, lower against the gas than experiments do, and was off by 0.38 eV on average (76% of their mean size, or 3.7 decades in a rate at 250 °C), and rev-vdW-DF2 by 0.30 eV (59%). A second check judged r²SCAN+rVV10's mean errors by pass marks that we fixed beforehand. Its measurements are mostly of small molecules, and its desorptions mostly of weakly bound ones, near 200 K. The 55 free-energy barriers to desorption from metals were 22% off, mostly too high, which passes, but is no better than guessing one value for all (rev-vdW-DF2 was 30% off, mostly too low, and misses). Without Au and Ag r²SCAN+rVV10's error is 32%, which would miss. The 31 on bare oxides and graphite were 18% off, which passes (rev-vdW-DF2 was 29% off, and misses). The 20 prefactors of desorption were 1.5 decades off, mostly too high, which only just passes, but is no better than guessing one value for all. The 16 free-energy barriers to a first reaction on metals were 26% off, mostly too low, which misses (rev-vdW-DF2 was 26% off, mostly too low, and misses). The 14 free-energy barriers to a layer's decomposition on metals were 51% off, mostly too high, which misses, and is no better than guessing one value for all (rev-vdW-DF2 was 50% off, and misses). The worst was four times too high, in a perfect layer that left its fragments no free site, and 3 more layers gave no value. The 10 chances that a precursor reacts at a collision were 4.2 decades off, too high in 8, which misses, and is no better than guessing one value for all (rev-vdW-DF2 was 4.0 decades off, too high in 8, and misses). About half of those references are our estimates from the dose that saturates a face, whereas the calculation is for its best site. The 12 chances that H₂ or CH₄ reacts at a collision with a metal were 1.6 decades off, too high in 12, which passes (rev-vdW-DF2 was 1.0 decades off, too high in 10, and passes). The 43 full layers' densities were 27% off, which misses. On metals the outcome was right for 42 of 43 molecules that react on heating, and 18 of 27 that leave whole, which misses. Another 5 of its slowest cases hadn't ended. No rate was checked for a precursor of Mo, Ru or Hf, on a native oxide, or for any precursor on a layer. The fluorinated HfO₂ slab isn't in its lowest form. The values here count from the slab as it was prepared, unless they say otherwise.", "definitions": "Energies are electronic ones, in eV, with no zero-point term. A binding energy, a top and a reaction energy count from the surface and the molecule apart, and are negative where they lie lower. A reaction's top is its highest saddle, or what stands in for one, and its products may lie higher still. Its barrier is that top above the whole molecule's bound state, as it's given. No barrier was searched between that state and the gas or a path's start, so the desorption barrier is taken as the binding's size. A reaction's values are those of the site where its path was followed, and its product may lie lower at another. A table of the fastest reaction's rates takes each method's own fastest at each temperature. A star marks what is bound to the surface, and ·H a molecule or ligand that has taken up a hydrogen.", "rates": {"about": "Rates are by transition-state theory, from each named method's energies on r²SCAN+rVV10's structures, with a value for each temperature. The spread is the range of the methods' logarithms. rev-vdW-DF2 and optB88-vdW are close kin, so their agreement shows little. Gases are ideal, with their translation, rigid rotation, symmetry number and spin. Calculated vibrations are r²SCAN+rVV10's harmonic ones, of the whole molecule and of the surface's light atoms that it engages. A small imaginary one counts as real, and any under 50 cm⁻¹ is raised to that. Every site is taken to cover 0.2 nm², to match the calculated one, to ignore its neighbours and to trap each molecule that strikes it while it's empty. Desorption follows from that by detailed balance. “At once” marks a constant over kT/h, about 10¹³ s⁻¹, where this theory fails and no spread is given. A reaction's rate is how fast an unreacted site is converted for good, if that were its only reaction. A product can fall back until its by-product leaves, or until a further step uses it up, which is assumed to take a second. Only the time that a site spends unreacted is counted, so a rate can exceed that step's. An H atom that splits off an arriving molecule on a metal is assumed not to return. The rate includes the wait for a molecule, so it can't exceed the collisions, and methods that all reach that limit may still differ on the barrier. Tunnelling, other conformers and a weakly bound molecule's free gliding are left out, so the spread isn't the whole error. These are single steps on an ideal face, and not rates of growth.", "celsius": [150, 250, 350], "pressures_Pa": {"precursor": 10, "co-reactant": 100}}, "surfaces": {"Mo(110)": {"is": "bare Mo(110)", "work_function_eV": {"r²SCAN+rVV10": 4.74}}, "fluorinated HfO₂": {"is": "amorphous HfO₂ with 6.7 F per nm²", "note": "This is one patch of 1.2 nm² of one glass, whose sites differ from each other and from other patches'.", "slab's_band_edges_from_the_vacuum_eV": {"r²SCAN+rVV10": {"highest_filled": -7.09, "lowest_empty": -2.74}, "HSE06-D3(BJ)": {"highest_filled": -7.78, "lowest_empty": -2.33}}}}, "precursor_on_the_clean_surfaces": {"Mo(110)": {"cell": "1.12 nm², 64 atoms before the gas, 3×3 k-points and 540 eV", "doubts": ["Some of these results are doubtful; see the notes after them."], "whole_molecule": {"held_by": "9 bonds between its C and the face's Mo, 4 bonds between its Mo and the face's Mo and 5 bonds between its O and the face's Mo", "shortest_distances_Å": {"its C to the face's Mo": 2.02, "its Mo to the face's Mo": 2.69, "its O to the face's Mo": 2.12}, "its_most_stretched_bond": "Mo–C, by 22%", "bader_charge_of_the_bound_molecule_e": -3.18, "binding_energy_eV": {"r²SCAN+rVV10": -5.35, "rev-vdW-DF2": -4.77, "optB88-vdW": -4.51, "spread": "0.84 eV (16%)"}, "vibrations": "calculated", "desorption": {"log10_prefactor_per_second_at_250_C": 20.0, "log10_rate_constant_per_second": {"r²SCAN+rVV10": [-44.3, -32.0, -23.7], "rev-vdW-DF2": [-37.4, -26.4, -19.0], "optB88-vdW": [-34.3, -23.9, -16.9], "spread": [10.0, 8.1, 6.8]}}}, "fastest_reaction_by_r²SCAN+rVV10_at_250_C": {"equation": "Mo(CO)₆ → Mo(CO)₅* + CO*", "doubts": ["Some of these results are doubtful; see the notes after them."], "sort": "scission of its Mo–CO bond", "lengths_at_its_top_Å": {"Mo–C, parting": 2.7}, "bader_charge_of_the_gas's_atoms_at_its_end_e": -3.06, "barrier_eV": {"r²SCAN+rVV10": 0.04, "rev-vdW-DF2": 0.15, "optB88-vdW": 0.19, "spread": "0.15 eV"}, "top_eV": {"r²SCAN+rVV10": -5.31, "rev-vdW-DF2": -4.62, "optB88-vdW": -4.32, "spread": "0.99 eV (19%)"}, "reaction_energy_eV": {"r²SCAN+rVV10": -5.92, "rev-vdW-DF2": -5.3, "optB88-vdW": -5.03, "spread": "0.89 eV (15%)"}, "vibrations": "calculated", "log10_prefactor_per_second_at_250_C": 12.5, "notes_on_the_results": {"doubts": ["One of its bonds parts where no saddle was located, so its saddle is that of another stage.", "Its reaction energy is that of a lower form of the product, to which no way was calculated."]}}, "log10_rate_of_the_fastest_reaction_per_site_per_second": {"r²SCAN+rVV10": [4.2, 4.1, 4.1], "rev-vdW-DF2": [4.2, 4.1, 4.1], "optB88-vdW": [4.2, 4.1, 4.1], "spread": [0.0, 0.0, 0.0]}, "notes_on_the_results": {"doubts": ["The bound molecule has a bond far longer than in the gas (Mo–C, by 22%), so it's only loosely called whole."]}}, "fluorinated HfO₂": {"cell": "1.19 nm², 97 atoms before the gas, 1×1 k-points and 570 eV", "doubts": ["Some of these results are doubtful; see the notes after them."], "whole_molecule": {"held_by": "1 bond between its O and the face's Hf", "shortest_distances_Å": {"its O to the face's Hf": 2.38}, "bader_charge_of_the_bound_molecule_e": 0.05, "binding_energy_eV": {"r²SCAN+rVV10": -0.97, "rev-vdW-DF2": -0.7, "optB88-vdW": -0.93, "HSE06-D3(BJ)": -1.0, "ωB97M-V": -0.95, "spread": "0.30 eV (31%)"}, "vibrations": "calculated", "desorption": {"log10_prefactor_per_second_at_250_C": 17.6, "log10_rate_constant_per_second": {"r²SCAN+rVV10": [7.3, 9.3, 10.6], "rev-vdW-DF2": [10.6, 11.9, 12.8], "optB88-vdW": [7.8, 9.7, 11.0], "HSE06-D3(BJ)": [7.1, 9.1, 10.4], "ωB97M-V": [7.5, 9.5, 10.8], "spread": [3.5, 2.8, 2.4]}}}, "fastest_reaction_by_r²SCAN+rVV10_at_250_C": {"equation": "Mo(CO)₆ → Mo(CO)₅* + CO", "sort": "loss of its CO to the gas", "lengths_at_its_top_Å": {"Mo–C, parting": 2.75, "Mo–F, forming": 2.62}, "barrier_eV": {"r²SCAN+rVV10": 1.39, "rev-vdW-DF2": 1.44, "optB88-vdW": 1.34, "HSE06-D3(BJ)": 1.46, "ωB97M-V": 1.48, "spread": "0.14 eV (10%)"}, "top_eV": {"r²SCAN+rVV10": 0.41, "rev-vdW-DF2": 0.74, "optB88-vdW": 0.41, "HSE06-D3(BJ)": 0.47, "ωB97M-V": 0.53, "spread": "0.33 eV (80%)"}, "reaction_energy_with_the_by_product_in_the_gas_eV": {"r²SCAN+rVV10": 0.45, "rev-vdW-DF2": 0.74, "optB88-vdW": 0.49, "HSE06-D3(BJ)": 0.44, "ωB97M-V": 0.43, "spread": "0.31 eV (69%)"}, "the_same_with_the_product_settled_to_a_lower_form_which_the_rates_do_not_use_eV": {"r²SCAN+rVV10": 0.34, "rev-vdW-DF2": 0.64, "optB88-vdW": 0.38, "HSE06-D3(BJ)": 0.23, "ωB97M-V": 0.24, "spread": "0.41 eV (121%)"}, "desorption_barrier_of_the_by_product_eV": {"r²SCAN+rVV10": 0.44, "rev-vdW-DF2": 0.34, "optB88-vdW": 0.45, "HSE06-D3(BJ)": 0.37, "ωB97M-V": 0.38, "spread": "0.11 eV (25%)"}, "vibrations": "calculated", "log10_prefactor_per_second_at_250_C": 12.9}, "log10_rate_of_the_fastest_reaction_per_site_per_second": {"r²SCAN+rVV10": [-6.5, -5.4, -4.7], "rev-vdW-DF2": [-10.4, -8.5, -7.3], "optB88-vdW": [-6.5, -5.4, -4.6], "HSE06-D3(BJ)": [-7.2, -6.0, -5.1], "ωB97M-V": [-7.9, -6.6, -5.6], "spread": [3.9, 3.1, 2.7]}, "notes_on_the_results": {"doubts": ["The face has rearranged under the bound molecule, in that 1 of its Hf–F bonds parted. The binding includes that, and no barrier to it was searched for.", "D3's coefficients for Mo switch near these structures, by a step of about 0.08 eV for each such atom, so HSE06-D3(BJ)'s values are less sure."]}}}, "co_reactant_on_the_clean_surface": {"Mo(110)": {"cell": "1.12 nm², 64 atoms before the gas, 3×3 k-points and 510 eV", "whole_molecule": {"held_by": "2 bonds between its H and the face's Mo", "shortest_distances_Å": {"its H to the face's Mo": 1.88}, "its_most_stretched_bond": "H–H, by 17%", "bader_charge_of_the_bound_molecule_e": -0.17, "binding_energy_eV": {"r²SCAN+rVV10": -0.5, "rev-vdW-DF2": -0.4, "optB88-vdW": -0.35, "spread": "0.15 eV (30%)"}, "vibrations": "calculated", "desorption": {"log10_prefactor_per_second_at_250_C": 14.5, "log10_rate_constant_per_second": {"r²SCAN+rVV10": [9.2, 10.2, 10.9], "rev-vdW-DF2": [10.3, 11.1, 11.7], "optB88-vdW": [10.9, 11.6, 12.1], "spread": [1.7, 1.4, 1.2]}}}, "fastest_reaction_by_r²SCAN+rVV10_at_250_C": {"equation": "H₂ → H* + H*", "sort": "scission of its H–H bond", "lengths_at_its_top_Å": {"H–H, parting": 1.06}, "bader_charge_of_the_gas's_atoms_at_its_end_e": -0.98, "barrier_eV": {"r²SCAN+rVV10": 0.05, "rev-vdW-DF2": 0.07, "optB88-vdW": 0.08, "spread": "0.03 eV"}, "top_eV": {"r²SCAN+rVV10": -0.45, "rev-vdW-DF2": -0.34, "optB88-vdW": -0.27, "spread": "0.18 eV (40%)"}, "reaction_energy_eV": {"r²SCAN+rVV10": -1.62, "rev-vdW-DF2": -1.41, "optB88-vdW": -1.33, "spread": "0.29 eV (18%)"}, "vibrations": "calculated"}, "log10_rate_of_the_fastest_reaction_per_site_per_second": {"r²SCAN+rVV10": [6.3, 6.2, 6.2], "rev-vdW-DF2": [6.3, 6.2, 6.1], "optB88-vdW": [6.2, 6.2, 6.1], "spread": [0.1, 0.0, 0.1]}}}, "comparison": {"about": "These are calculated steps on ideal slabs, and no forecast of whether or where a film grows, even where the methods agree. A rule that we built on such steps called 22 of 50 published cases of selective deposition rightly (44%), where always saying “no selectivity” gets 25. What follows comes from the same states as the rates above. The precursor's uptake is how often an empty site gains it for at least a second. Where the bound molecule stays that long, every collision is assumed to count, less any that a calculated saddle before that state turns back. Otherwise it's the collisions times the chance of its likeliest reaction that leaves its central atom there. It has a range where a product can fall back or carry that atom off, or where the whole molecule, if it ignored its neighbours, would fill most sites but leaves within a second, as the further step that uses that state up takes a second or no time. Where r²SCAN+rVV10 has a by-product leave within that second, its calculated exit is the further step, and gives no range.", "log10_of_the_precursor's_uptake_on_Mo(110)_over_that_on_fluorinated HfO₂": {"r²SCAN+rVV10": [10.7, 9.6, 8.8], "rev-vdW-DF2": [14.6, 12.7, 11.4], "optB88-vdW": [10.6, 9.5, 8.7], "spread": [4.0, 3.2, 2.7]}, "at_250_C": "By r²SCAN+rVV10, on Mo(110) the precursor binds by 5.4 eV and stays, and is assumed to be taken up at every collision, which is an upper limit, as any barrier on its way in is left out. On Mo(110) its bound state already has a bond far longer than in the gas, and so is partly reacted. On fluorinated HfO₂ the precursor is taken up by reacting (Mo(CO)₆ → Mo(CO)₅* + CO), at about 10^-5 s⁻¹. Its calculated uptake is at least tenfold faster on Mo(110) by all 3 methods."}, "run_times": {"about": "Measured hours of all the calculations that this pair draws on, most of which other records share. A card is a GPU.", "programs": ["dft", "dft", "PET-MAD-S 1.6.0", "dft-python", "simple-dftd3 1.7"], "r²SCAN+rVV10": {"core_hours": 270.47}, "rev-vdW-DF2": {"core_hours": 16.49}, "optB88-vdW": {"core_hours": 17.91}, "HSE06-D3(BJ)": {"core_hours": 27.85}, "ωB97M-V": {"core_hours": 95.4, "card_hours": 0.01}, "searches, and other runs": {"core_hours": 66.82, "card_hours": 0.05}}}